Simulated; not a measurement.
{"formula": "TcP3", "space_group": "Pnma", "property": "band gap under pressure", "method": {"name": "r²SCAN, from cells of slightly less and more volume with the shape and atoms relaxed, at 0 K", "program": "dft", "known_error": "In our tests of r²SCAN on nine mostly stiff crystals without moments, the gap's dE/d ln V was on average 1.0 eV from the measured one and its dE/dP 7 meV per GPa, though a soft crystal's error per GPa can be many times that."}, "caution": "Some of these results are doubtful; see the notes after them.", "structure": {"cell": {"a": 15.386, "b": 3.118, "c": 5.14}, "sites": [["Tc", "4c", 0.1504, 0.25, 0.1501], ["P", "4c", 0.0127, 0.25, 0.3531], ["P", "4c", 0.2934, 0.25, 0.9788], ["P", "4c", 0.3817, 0.25, 0.322]], "relaxed_in": "r²SCAN", "starting_structure": "a calculated one from the Materials Project"}, "values": {"gap_slope_with_pressure_meV_per_GPa": null, "gap_slope_with_log_volume_eV": null, "least_direct_gap_slope_with_log_volume_eV": null, "hydrostatic_bulk_modulus_GPa": 166}, "ground_state": {"method": "r²SCAN", "program": "dft", "energy_above_hull_meV_per_atom": 0, "band_gap_eV": 0.51, "magnetic_order": "none"}, "notes_on_the_results": {"notes": ["With 2% less and more volume (steps of 0.02 in ln V), and the shape and atoms relaxed, the pressure changes by +3.46 and −3.16 GPa, which is a bulk modulus of 166 GPa. Each 1% of volume changes a by 0.29%, b by 0.47% and c by 0.24%.", "The r²SCAN gap changes by +8 meV when squeezed and by −26 meV when stretched. Those make no single slope. The squeezed side alone gives a dE/d ln V of −0.39 eV and the stretched side −1.28, and neither counts as a result.", "The least direct gap changes by +20 meV when squeezed and by −29 meV when stretched. Those make no single slope. The squeezed side alone gives a dE/d ln V of −1.01 eV and the stretched side −1.47, and neither counts as a result.", "The remaining notes are on the crystal's structure and ground state.", "Learned potentials relaxed some other structures of this formula and put them higher, and DFT didn't calculate them, so one may still be lower.", "At its size, the gap in r²SCAN is typically 20 to 40% too narrow, by our tests, and can be under half the real one."]}, "run_times": {"this_property": ["r²SCAN relaxation in a fixed cell, 6 runs (16 atoms, 144 k-points): from 11 s (3 steps) to 23 s (5 steps) on 16 vCPUs (AMD EPYC), summing to 85 s.", "r²SCAN single point with band energies, 3 runs (16 atoms, bands at 58 k-points): from 9 s (108 k-points) to 11 s (100 k-points) on 16 vCPUs (AMD EPYC), summing to 29 s.", "Together these used 30 vCPU-minutes."]}}